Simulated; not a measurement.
{"formula": "Ba2GaNpO6", "space_group": "Fm-3m", "property": "relaxed structure and formation energy", "method": {"name": "r²SCAN", "program": "dft", "known_error": "On compounds of Pa to Cm in our tests, with or without rVV10, it missed over 50 measured formation enthalpies by 0.07 to 0.08 eV per atom and 147 volumes by 2.2% on average."}, "notes": ["A learned potential took the relaxation's first steps, and DFT finished it. No distortion of lower symmetry was looked for, except any that an order of spins or orbitals brings, so the crystal may be unstable against one.", "The values with spin–orbit coupling rest on a further run, with no atom moved and the spins started along c. All the others leave it out. With Pa to Cm we haven't tested the coupling's effect on the formation energy against measurement, and it can differ much between functionals and between programs.", "The hull is built from a list of measured and predicted phases of these elements, in the same method. Most of those were relaxed by a learned potential and then loosely by DFT, which in a few left the potential's cell as it was.", "In our tests the cohesive energies of Th to Cm missed by up to 1 eV per atom.", "The formation energy is relative to bcc Ba, α-Ga, α-Np and O₂ molecules.", "Our list of phases has no other structure of this formula, so none was compared.", "A partly filled 5f shell has several states in r²SCAN, and a calculation can end in one that is up to 0.1 eV per atom above the lowest, with another gap and another ranking of the magnetic orders.", "The moments on neptunium are the spins alone, without the orbital moment, which opposes the spin and is usually as large or larger. The real moments on neptunium, and their order, may be quite different, or they may vanish.", "Neptunium has no stable isotope, so this crystal is radioactive.", "r²SCAN can choose the wrong magnetic order, or give one to a crystal that really has none."], "caution": "Some of these results are doubtful; see the notes after them.", "values": {"formation_energy_eV_per_atom": -3.009, "energy_above_hull_meV_per_atom": 10, "cohesive_energy_eV_per_atom": 5.84, "band_gap_eV": 0.64, "gap_is_direct": false, "least_direct_gap_eV": 0.92, "density_g_per_cm3": 7.85, "volume_Å3_per_atom": 14.33, "magnetic_order": "ferromagnetic", "kind_of_order_is_decided_in_this_method": false, "net_moment_μB_per_formula_unit": 2.0, "formation_energy_with_spin_orbit_eV_per_atom": -3.025, "band_gap_with_spin_orbit_eV": 0.57, "dimensions_of_bonding": 3, "is_polar": false, "nearest_neighbours_Å": {"Ga–O": 2.02, "Np–O": 2.14, "Ba–O": 2.94}, "neighbours": {"Ba": "12 O at 2.94 Å [BaO₁₂ cuboctahedron]", "Ga": "6 O at 2.02 Å [GaO₆ octahedron]", "Np": "6 O at 2.14 Å [NpO₆ octahedron]", "O": "1 Ga at 2.02 Å, 1 Np at 2.14 Å and 4 Ba at 2.94 Å"}, "shortest_distances_of_other_pairs_Å": {"Ba–Ga": 3.6, "Ba–Np": 3.6}, "lowest_mixture_of_other_formulas": [{"formula": "Ba2NpO5", "space_group": "C2/c", "share_of_atoms": 0.4, "formation_energy_eV_per_atom": -3.254, "structure_is_from": "Alexandria"}, {"formula": "BaGa2O4", "space_group": "Cmc2_1", "share_of_atoms": 0.35, "formation_energy_eV_per_atom": -2.454, "structure_is_by_analogy": true}, {"formula": "BaNpO3", "space_group": "Pnma", "share_of_atoms": 0.25, "formation_energy_eV_per_atom": -3.433, "structure_is_by_analogy": true}], "energy_above_that_mixture_meV_per_atom": 10}, "structure": {"cell": {"a": 8.308}, "sites": [["Ba", "8c", 0.25, 0.25, 0.25], ["Ga", "4a", 0, 0, 0], ["Np", "4b", 0.5, 0.5, 0.5], ["O", "24e", 0.2426, 0, 0]], "relaxed_in": "r²SCAN", "before_relaxation": {"source": "a calculated one from the Alexandria database", "space_group": "Fm-3m", "cell": {"a": 8.393}, "sites": [["Ba", "8c", 0.25, 0.25, 0.25], ["Ga", "4a", 0, 0, 0], ["Np", "4b", 0.5, 0.5, 0.5], ["O", "24e", 0.244, 0, 0]]}}, "notes_on_the_results": {"notes": ["Through its 12 O, Ba shares faces with 6 Ba, 4 Ga and 4 Np, and corners with 12 Ba. Through its 6 O, Ga shares faces with 8 Ba, and corners with 6 Np. Through its 6 O, Np shares faces with 8 Ba, and corners with 6 Ga.", "The magnetic order is undecided, since the lowest states are too close to rank with confidence.", "A distortion to a lower symmetry strains the crystal by up to 0.4%, which is averaged out in the structure that is given.", "Both edges of the gap belong to the majority spin. The least direct gap within one spin lies at L. r²SCAN puts the filled 5f levels of neptunium too high and the empty ones too low, so the real gap may be much wider than r²SCAN's, as it was by 1.5 to 2 eV in our tests of three dioxides."]}, "run_times": {"relaxation_and_ground_state": ["The learned potential PET-OMat, first guess at the structure, which DFT may not use (10 atoms): 7 s on 4 vCPUs (AMD EPYC).", "r²SCAN single point, 15 runs: from 9 s (10 atoms, 6×6×6 k-mesh, light settings) to 45 s (10 atoms, 9×9×9 k-mesh, spin-polarised) on 4 vCPUs (Intel Xeon), summing to 6.2 min.", "r²SCAN single point, 12 runs (spin-polarised): from 6 s (10 atoms, 128 k-points, light settings) to 2.5 min (20 atoms, 160 k-points) on 16 vCPUs, summing to 6.5 min.", "r²SCAN relaxation, 4 runs (spin-polarised): from 26 s (10 atoms, 7×7×7 k-mesh, 5 steps) to 9.3 min (20 atoms, 64 k-points, 14 steps) on 16 vCPUs (Intel Xeon), summing to 12 min.", "r²SCAN single point with band energies (10 atoms, 320 k-points, bands at 104 k-points, spin-polarised): 25 s on 16 vCPUs (Intel Xeon).", "r²SCAN single point with band energies, 3 runs (10 atoms, spin-polarised): from 30 s (108 k-points, bands at 16 k-points) to 60 s (320 k-points, bands at 27 k-points) on 4 vCPUs (Intel Xeon), summing to 2.5 min.", "r²SCAN+SOC single point with band energies (10 atoms, 108 k-points, bands at 16 k-points): 2.6 min on 16 vCPUs (Intel Xeon).", "Together these used 6.2 vCPU-hours."]}}